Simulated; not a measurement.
{"material": "Al₀.₃₁₂₅Ga₀.₆₈₇₅N/In₀.₁₂₅Al₀.₆₂₅Ga₀.₂₅N on GaN(0001)", "family": "junctions of wurtzite nitrides and oxides", "design": {"substrate": "GaN", "face": "0001", "first": "Al0.3125Ga0.6875N", "second": "In0.125Al0.625Ga0.25N"}, "junction": "Al₀.₃₁₂₅Ga₀.₆₈₇₅N/In₀.₁₂₅Al₀.₆₂₅Ga₀.₂₅N on GaN(0001)", "substrate": "GaN", "face": "0001", "method": "VASP. Each layer is strained to the substrate's lattice and relaxed in r²SCAN+rVV10. Its band edges are HSE06's, plus the shift that spin–orbit coupling gives the valence edge in r²SCAN. A superlattice of the two, relaxed in r²SCAN, lines them up. An alloy's conduction edge is the centre of its lowest unfolded valley.", "check_against_measurements": {"summary": "Against ten measured wurtzite junctions, all with GaN or ZnO as one side, changes in the barrier for holes were worse than predicting none. That comes from ScAlN on GaN, which missed a second-hand value (Jin et al., 2020, as quoted by Lonergan et al., 2026) by 0.79 eV. Our DFT code gives the same barrier within 0.01, and the cause is unchecked. Scandium was left out of these rules after that was seen. The other nine missed by 0.07 on average, where their measured barriers average only 0.11 and none is over 0.25, so they miss the bar too. Of four barriers for electrons, two came out at about half the measured value, and one at over twice it. Larger barriers are unchecked, and the gaps weren't scored.", "properties": {"barrier for electrons": {"bar": "missed, with only four measured junctions against the six needed, which were 0.18 eV off on barriers that average 0.33", "least_change_taken_as_resolved": "0.35 eV"}, "barrier for holes": {"bar": "missed, with an error in a change of 0.25 eV, or 0.09 without one junction with scandium, where predicting no change has 0.17 and the bar is half of that", "least_change_taken_as_resolved": "0.35 eV"}}, "failed": {"barrier for holes, counting one junction with scandium, which was then left out of the family": "an error in a change of 0.25 eV, against a bar of 0.09 and 0.17 for predicting no change"}}, "limits": "The atoms are at rest and the interfaces abrupt. Each layer is taken as coherent and uniform, whether or not it could be grown so. This method's gaps are mostly too small, by up to about 0.3 eV in cubic III–V compounds, 0.5 in cubic II–VI ones and 0.9 in ZnO, so it can close a narrow gap that is really open. On this polar face the layers' polarisation gives them fields. The barriers are the steps at the interfaces, without those. An alloy's small cell can split its top valence bands without any strain, which lifts its valence edge. The small cell also mixes the valleys, so the conduction edge can lie 0.3 eV above the cell's lowest level, and is then uncertain by about 0.1. The line-up is the mean over two cuts of the alloy's cell, of which the first is shown.", "definition": "A barrier is the step in energy that a carrier meets in passing from the first layer into the second, as the mean of the superlattice's two interfaces. For electrons it is the second layer's conduction edge less the first's, and for holes the first layer's valence edge less the second's.", "barriers_eV": {"HSE06": {"electrons": -0.016, "holes": 0.036}, "HSE06 with spin–orbit coupling": {"electrons": -0.016, "holes": 0.038}}, "alignment_as_calculated": "of type II, with electrons in the second layer and holes in the first, whose edges lie 3.78 eV apart, though its smaller barrier is near enough to zero for the method's error to change the type", "fields_along_0001_in_the_superlattices_layers_MV_per_cm": [-1.0, -0.2], "first_layer": {"material": "Al0.3125Ga0.6875N", "cell": "one special quasirandom structure of 32 atoms", "unstrained_a_by_Vegards_law_A": 3.157, "mean_strain_in_plane_percent": 0.79, "strain_along_growth_axis_percent": -0.25, "mean_tensile_stress_in_plane_GPa": 3.8, "mean_bond_lengths_A": {"Al–N": 1.904, "Ga–N": 1.953}, "band_gap_eV": {"HSE06": 3.796, "HSE06 with spin–orbit coupling": 3.795}, "HSE06_valleys_above_conduction_edge_eV": {"Γ": [0.0], "U": [1.82, 1.82, 1.81], "K": [2.54], "M": [2.58, 2.58, 2.59]}, "r2SCAN_splitting_of_top_two_valence_bands_by_strain_and_the_cells_low_symmetry_eV": 0.028, "structure_before_relaxing": {"cell_A": [[6.364, 0.0, 0.0], [-3.182, 5.511, 0.0], [0.0, 0.0, 10.182]], "symbols": ["Al", "N", "Ga", "N", "Al", "N", "Ga", "N", "Al", "N", "Ga", "N", "Ga", "N", "Ga", "N", "Ga", "N", "Al", "N", "Ga", "N", "Ga", "N", "Al", "N", "Ga", "N", "Ga", "N", "Ga", "N"], "positions_A": [[0.0, 1.837, 1.273], [0.0, 1.837, 3.182], [1.591, 0.919, 3.818], [1.591, 0.919, 0.636], [0.0, 1.837, 6.364], [0.0, 1.837, 8.273], [1.591, 0.919, 8.909], [1.591, 0.919, 5.727], [-1.591, 4.593, 1.273], [-1.591, 4.593, 3.182], [0.0, 3.674, 3.818], [0.0, 3.674, 0.636], [-1.591, 4.593, 6.364], [-1.591, 4.593, 8.273], [0.0, 3.674, 8.909], [0.0, 3.674, 5.727], [3.182, 1.837, 1.273], [3.182, 1.837, 3.182], [4.773, 0.919, 3.818], [4.773, 0.919, 0.636], [3.182, 1.837, 6.364], [3.182, 1.837, 8.273], [4.773, 0.919, 8.909], [4.773, 0.919, 5.727], [1.591, 4.593, 1.273], [1.591, 4.593, 3.182], [3.182, 3.674, 3.818], [3.182, 3.674, 0.636], [1.591, 4.593, 6.364], [1.591, 4.593, 8.273], [3.182, 3.674, 8.909], [3.182, 3.674, 5.727]]}, "structure_after_relaxing": {"cell_A": [[6.364, 0.0, 0.0], [-3.182, 5.511, 0.0], [0.0, 0.0, 10.204]], "symbols": ["Al", "N", "Ga", "N", "Al", "N", "Ga", "N", "Al", "N", "Ga", "N", "Ga", "N", "Ga", "N", "Ga", "N", "Al", "N", "Ga", "N", "Ga", "N", "Al", "N", "Ga", "N", "Ga", "N", "Ga", "N"], "positions_A": [[-0.003, 1.836, 1.273], [-0.037, 1.817, 3.164], [1.582, 0.918, 3.806], [1.553, 0.902, 0.685], [-0.005, 1.835, 6.351], [-0.003, 1.839, 8.25], [1.581, 0.923, 8.928], [1.556, 0.937, 5.763], [-1.589, 4.593, 1.259], [-1.589, 4.595, 3.149], [-0.0, 3.672, 3.796], [0.002, 3.67, 0.707], [-1.587, 4.592, 6.366], [-1.588, 4.591, 8.317], [0.002, 3.665, 8.939], [0.001, 3.634, 5.753], [3.185, 1.833, 1.273], [3.216, 1.814, 3.225], [4.781, 0.917, 3.802], [4.812, 0.899, 0.68], [3.189, 1.832, 6.354], [3.184, 1.836, 8.313], [4.782, 0.921, 8.93], [4.812, 0.937, 5.706], [1.589, 4.596, 1.271], [1.587, 4.636, 3.169], [3.181, 3.681, 3.795], [3.179, 3.713, 0.695], [1.589, 4.599, 6.356], [1.588, 4.593, 8.307], [3.18, 3.676, 8.939], [3.183, 3.677, 5.742]]}}, "second_layer": {"material": "In0.125Al0.625Ga0.25N", "cell": "one special quasirandom structure of 32 atoms", "unstrained_a_by_Vegards_law_A": 3.177, "mean_strain_in_plane_percent": 0.16, "strain_along_growth_axis_percent": 0.13, "mean_tensile_stress_in_plane_GPa": 0.9, "mean_bond_lengths_A": {"Al–N": 1.907, "Ga–N": 1.953, "In–N": 2.095}, "band_gap_eV": {"HSE06": 3.817, "HSE06 with spin–orbit coupling": 3.817}, "HSE06_valleys_above_conduction_edge_eV": {"Γ": [0.0], "U": [1.69, 1.75, 1.69], "K": [2.22], "M": [2.5, 2.54, 2.47]}, "r2SCAN_splitting_of_top_two_valence_bands_by_strain_and_the_cells_low_symmetry_eV": 0.098, "structure_before_relaxing": {"cell_A": [[6.364, 0.0, 0.0], [-3.182, 5.511, 0.0], [0.0, 0.0, 10.222]], "symbols": ["In", "N", "Al", "N", "Al", "N", "Ga", "N", "Al", "N", "Al", "N", "Ga", "N", "Al", "N", "Ga", "N", "Al", "N", "Al", "N", "In", "N", "Al", "N", "Al", "N", "Ga", "N", "Al", "N"], "positions_A": [[0.0, 1.837, 1.278], [0.0, 1.837, 3.194], [1.591, 0.919, 3.833], [1.591, 0.919, 0.639], [0.0, 1.837, 6.389], [0.0, 1.837, 8.306], [1.591, 0.919, 8.945], [1.591, 0.919, 5.75], [-1.591, 4.593, 1.278], [-1.591, 4.593, 3.194], [0.0, 3.674, 3.833], [0.0, 3.674, 0.639], [-1.591, 4.593, 6.389], [-1.591, 4.593, 8.306], [0.0, 3.674, 8.945], [0.0, 3.674, 5.75], [3.182, 1.837, 1.278], [3.182, 1.837, 3.194], [4.773, 0.919, 3.833], [4.773, 0.919, 0.639], [3.182, 1.837, 6.389], [3.182, 1.837, 8.306], [4.773, 0.919, 8.945], [4.773, 0.919, 5.75], [1.591, 4.593, 1.278], [1.591, 4.593, 3.194], [3.182, 3.674, 3.833], [3.182, 3.674, 0.639], [1.591, 4.593, 6.389], [1.591, 4.593, 8.306], [3.182, 3.674, 8.945], [3.182, 3.674, 5.75]]}, "structure_after_relaxing": {"cell_A": [[6.364, 0.0, 0.0], [-3.182, 5.511, 0.0], [0.0, 0.0, 10.245]], "symbols": ["In", "N", "Al", "N", "Al", "N", "Ga", "N", "Al", "N", "Al", "N", "Ga", "N", "Al", "N", "Ga", "N", "Al", "N", "Al", "N", "In", "N", "Al", "N", "Al", "N", "Ga", "N", "Al", "N"], "positions_A": [[0.031, 1.86, 1.335], [-0.0, 1.828, 3.454], [1.598, 0.894, 3.884], [1.691, 0.83, 0.6], [0.014, 1.85, 6.331], [0.094, 1.943, 8.234], [1.607, 0.931, 8.895], [1.599, 0.934, 5.773], [-1.576, 4.593, 1.254], [-1.588, 4.59, 3.193], [-0.01, 3.686, 3.862], [0.008, 3.82, 0.58], [-1.601, 4.581, 6.391], [-1.6, 4.547, 8.353], [0.013, 3.689, 8.918], [-0.012, 3.657, 5.739], [3.166, 1.841, 1.328], [3.168, 1.829, 3.298], [4.756, 0.898, 3.88], [4.683, 0.83, 0.789], [3.166, 1.856, 6.341], [3.091, 1.956, 8.219], [4.762, 0.925, 8.925], [4.763, 0.946, 5.793], [1.579, 4.578, 1.31], [1.582, 4.574, 3.234], [3.184, 3.675, 3.81], [3.178, 3.714, 0.651], [1.598, 4.565, 6.359], [1.602, 4.447, 8.298], [3.171, 3.673, 8.951], [3.191, 3.644, 5.696]]}}, "superlattice_before_relaxing": {"cell_A": [[6.364, 0.0, 0.0], [-3.182, 5.511, 0.0], [0.0, 0.0, 30.674]], "symbols": ["Al", "N", "Ga", "N", "Al", "N", "Ga", "N", "Al", "N", "Ga", "N", "Ga", "N", "Ga", "N", "Ga", "N", "Al", "N", "Ga", "N", "Ga", "N", "Al", "N", "Ga", "N", "Ga", "N", "Ga", "N", "Al", "N", "Ga", "N", "Al", "N", "Ga", "N", "Ga", "N", "Al", "N", "Al", "N", "Ga", "N", "In", "N", "Al", "N", "Al", "N", "Ga", "N", "Al", "N", "Al", "N", "Ga", "N", "Al", "N", "Ga", "N", "Al", "N", "Al", "N", "In", "N", "Al", "N", "Al", "N", "Ga", "N", "Al", "N", "In", "N", "Al", "N", "Al", "N", "Al", "N", "Ga", "N", "Al", "N", "Al", "N", "Al", "N"], "positions_A": [[-0.003, 1.836, 1.273], [-0.037, 1.817, 3.164], [1.582, 0.918, 3.806], [1.553, 0.902, 0.685], [-0.005, 1.835, 6.351], [-0.003, 1.839, 8.25], [1.581, 0.923, 8.928], [1.556, 0.937, 5.763], [-1.589, 4.593, 1.259], [-1.589, 4.595, 3.149], [-0.0, 3.672, 3.796], [0.002, 3.67, 0.707], [-1.587, 4.592, 6.366], [-1.588, 4.591, 8.317], [0.002, 3.665, 8.939], [0.001, 3.634, 5.753], [3.185, 1.833, 1.273], [3.216, 1.814, 3.225], [4.781, 0.917, 3.802], [4.812, 0.899, 0.68], [3.189, 1.832, 6.354], [3.184, 1.836, 8.313], [4.782, 0.921, 8.93], [4.812, 0.937, 5.706], [1.589, 4.596, 1.271], [1.587, 4.636, 3.169], [3.181, 3.681, 3.795], [3.179, 3.713, 0.695], [1.589, 4.599, 6.356], [1.588, 4.593, 8.307], [3.18, 3.676, 8.939], [3.183, 3.677, 5.742], [-0.003, 1.836, 11.477], [-0.037, 1.817, 13.369], [1.582, 0.918, 14.011], [1.553, 0.902, 10.889], [-1.589, 4.593, 11.464], [-1.589, 4.595, 13.353], [-0.0, 3.672, 14.0], [0.002, 3.67, 10.911], [3.185, 1.833, 11.477], [3.216, 1.814, 13.429], [4.781, 0.917, 14.006], [4.812, 0.899, 10.884], [1.589, 4.596, 11.475], [1.587, 4.636, 13.373], [3.181, 3.681, 13.999], [3.179, 3.713, 10.899], [0.031, 1.86, 16.641], [-0.0, 1.828, 18.76], [1.598, 0.894, 19.19], [1.691, 0.83, 15.906], [0.014, 1.85, 21.637], [0.094, 1.943, 23.54], [1.607, 0.931, 24.201], [1.599, 0.934, 21.079], [-1.576, 4.593, 16.56], [-1.588, 4.59, 18.499], [-0.01, 3.686, 19.168], [0.008, 3.82, 15.886], [-1.601, 4.581, 21.697], [-1.6, 4.547, 23.659], [0.013, 3.689, 24.224], [-0.012, 3.657, 21.045], [3.166, 1.841, 16.634], [3.168, 1.829, 18.604], [4.756, 0.898, 19.186], [4.683, 0.83, 16.095], [3.166, 1.856, 21.647], [3.091, 1.956, 23.525], [4.762, 0.925, 24.231], [4.763, 0.946, 21.1], [1.579, 4.578, 16.616], [1.582, 4.574, 18.541], [3.184, 3.675, 19.117], [3.178, 3.714, 15.957], [1.598, 4.565, 21.665], [1.602, 4.447, 23.604], [3.171, 3.673, 24.258], [3.191, 3.644, 21.003], [0.031, 1.86, 26.886], [-0.0, 1.828, 29.006], [1.598, 0.894, 29.435], [1.691, 0.83, 26.151], [-1.576, 4.593, 26.805], [-1.588, 4.59, 28.744], [-0.01, 3.686, 29.414], [0.008, 3.82, 26.131], [3.166, 1.841, 26.879], [3.168, 1.829, 28.849], [4.756, 0.898, 29.431], [4.683, 0.83, 26.34], [1.579, 4.578, 26.861], [1.582, 4.574, 28.786], [3.184, 3.675, 29.362], [3.178, 3.714, 26.202]]}, "superlattice_after_relaxing": {"cell_A": [[6.364, 0.0, 0.0], [-3.182, 5.511, 0.0], [0.0, 0.0, 30.674]], "symbols": ["Al", "N", "Ga", "N", "Al", "N", "Ga", "N", "Al", "N", "Ga", "N", "Ga", "N", "Ga", "N", "Ga", "N", "Al", "N", "Ga", "N", "Ga", "N", "Al", "N", "Ga", "N", "Ga", "N", "Ga", "N", "Al", "N", "Ga", "N", "Al", "N", "Ga", "N", "Ga", "N", "Al", "N", "Al", "N", "Ga", "N", "In", "N", "Al", "N", "Al", "N", "Ga", "N", "Al", "N", "Al", "N", "Ga", "N", "Al", "N", "Ga", "N", "Al", "N", "Al", "N", "In", "N", "Al", "N", "Al", "N", "Ga", "N", "Al", "N", "In", "N", "Al", "N", "Al", "N", "Al", "N", "Ga", "N", "Al", "N", "Al", "N", "Al", "N"], "positions_A": [[-0.01, 1.827, 1.216], [-0.042, 1.81, 3.124], [1.574, 0.914, 3.78], [1.564, 0.88, 0.666], [-0.008, 1.831, 6.338], [-0.006, 1.836, 8.242], [1.578, 0.923, 8.928], [1.551, 0.934, 5.744], [-1.595, 4.585, 1.253], [-1.596, 4.585, 3.138], [-0.003, 3.66, 3.772], [-0.005, 3.684, 0.678], [-1.589, 4.59, 6.353], [-1.589, 4.591, 8.31], [-0.001, 3.661, 8.935], [-0.003, 3.629, 5.736], [3.183, 1.83, 1.253], [3.212, 1.811, 3.206], [4.78, 0.912, 3.778], [4.791, 0.879, 0.645], [3.186, 1.826, 6.339], [3.181, 1.831, 8.306], [4.78, 0.92, 8.931], [4.81, 0.934, 5.687], [1.586, 4.59, 1.254], [1.586, 4.627, 3.152], [3.176, 3.674, 3.784], [3.179, 3.714, 0.637], [1.584, 4.597, 6.341], [1.583, 4.593, 8.3], [3.177, 3.674, 8.927], [3.179, 3.673, 5.734], [-0.005, 1.838, 11.497], [-0.038, 1.819, 13.411], [1.6, 0.902, 14.004], [1.549, 0.904, 10.899], [-1.595, 4.589, 11.459], [-1.6, 4.584, 13.347], [-0.0, 3.698, 14.008], [0.0, 3.667, 10.914], [3.182, 1.842, 11.479], [3.214, 1.83, 13.432], [4.76, 0.901, 14.003], [4.811, 0.901, 10.893], [1.591, 4.592, 11.469], [1.596, 4.626, 13.365], [3.179, 3.686, 14.042], [3.177, 3.713, 10.886], [-0.01, 1.83, 16.618], [0.0, 1.832, 18.747], [1.606, 0.906, 19.186], [1.683, 0.819, 15.945], [0.023, 1.857, 21.65], [0.099, 1.947, 23.554], [1.612, 0.934, 24.216], [1.606, 0.945, 21.079], [-1.578, 4.596, 16.61], [-1.583, 4.598, 18.53], [0.0, 3.694, 19.164], [0.001, 3.818, 15.967], [-1.595, 4.587, 21.694], [-1.596, 4.552, 23.664], [0.016, 3.695, 24.235], [-0.001, 3.66, 21.046], [3.191, 1.818, 16.601], [3.19, 1.827, 18.586], [4.765, 0.91, 19.209], [4.681, 0.816, 15.885], [3.171, 1.862, 21.66], [3.097, 1.959, 23.54], [4.768, 0.93, 24.252], [4.77, 0.954, 21.116], [1.579, 4.604, 16.604], [1.589, 4.605, 18.534], [3.187, 3.68, 19.111], [3.182, 3.717, 16.032], [1.604, 4.569, 21.676], [1.607, 4.453, 23.617], [3.176, 3.678, 24.269], [3.193, 3.645, 21.004], [0.037, 1.871, 26.906], [0.001, 1.835, 29.026], [1.596, 0.895, 29.456], [1.695, 0.834, 26.173], [-1.573, 4.595, 26.828], [-1.588, 4.586, 28.774], [-0.005, 3.686, 29.456], [0.01, 3.827, 26.143], [3.168, 1.85, 26.901], [3.166, 1.836, 28.876], [4.757, 0.892, 29.429], [4.687, 0.835, 26.366], [1.582, 4.578, 26.879], [1.581, 4.566, 28.802], [3.18, 3.678, 29.407], [3.182, 3.719, 26.217]]}, "run_times": ["r²SCAN+rVV10 relaxation of a strained layer in VASP, 2 runs (32 atoms): 610 to 1,411 s each on 16 vCPUs (AMD EPYC, Intel Xeon).", "r²SCAN and HSE06 levels of a strained layer in VASP, 2 runs (32 atoms): 1,461 to 1,730 s each on 16 vCPUs (AMD EPYC).", "r²SCAN levels of a strained layer, without and with spin–orbit coupling, in VASP, 2 runs (32 atoms): 455 to 815 s each on 16 vCPUs (AMD EPYC).", "r²SCAN relaxation of the superlattice in VASP, 2 runs (96 atoms): 3,425 to 3,886 s each on 60 vCPUs (Intel Xeon)."]}